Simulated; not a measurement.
{"formula": "C8H6O2N2S4", "space_group": "P-1", "property": "phonon spectrum", "method": {"name": "harmonic phonons by finite displacements in r²SCAN+rVV10", "program": "The DFT code for the forces and phonopy 4.13 for the interpolation, with our own scripts for the force constants and sums", "known_error": "In our tests of r²SCAN on insulators without moments, the highest optical frequency at Γ, without any longitudinal shift, was typically 1.3% from the measured one (91 crystals) and the entropy at 298 K 1.2% (62), with nine in ten within about 6 and 4%, but one soft polar mode was 30% too low."}, "notes": ["The force constants are from frozen waves at 8 distinct wavevectors, on a superlattice that is at least 9 Å across.", "The LO–TO splitting is from Born charges and ε∞ found by perturbation theory with r²SCAN.", "The sums over the modes are given whether or not the crystal survives to each temperature, and leave out anharmonicity and thermal expansion.", "The low modes, which move whole molecules or free atoms against one another, weren't tested against measurement.", "An instability between the calculated wavevectors could be missed, as could a weak one to a uniform strain.", "The Debye temperature is that of a Debye spectrum with the same mean frequency, and can lie far from the usual one, which rests on the sound waves.", "The dispersion's lines are in the reciprocal axes of the conventional cell, and run from Γ up to the wave that doubles the primitive cell. A point with * is interpolated, which is least sure for the lowest branches, and can make a real mode imaginary. At ζ = 0 the longitudinal modes have their shift for that direction. On a superlattice under 10 Å across, a low mode with * can be off by half or more, as one was in our test of HfVGe. Here the interpolation may well make the lowest modes too soft.", "Wavevectors q are in the reciprocal axes of the conventional cell."], "caution": "Some of these results are doubtful; see the notes after them.", "structure": {"cell": {"a": 4.685, "b": 5.493, "c": 10.492, "alpha": 82.37, "beta": 82.49, "gamma": 86.12}, "sites": [["C", "2i", 0.0401, 0.2569, 0.3576], ["C", "2i", 0.0844, 0.0271, 0.443], ["C", "2i", 0.2507, 0.4734, 0.1473], ["C", "2i", 0.4417, 0.0717, 0.2451], ["H", "2i", 0.0678, 0.5984, 0.1724], ["H", "2i", 0.2319, 0.4042, 0.0562], ["H", "2i", 0.4513, 0.5674, 0.1384], ["O", "2i", 0.1526, 0.5873, 0.6226], ["N", "2i", 0.2494, 0.269, 0.2505], ["S", "2i", 0.2944, 0.9628, 0.8715], ["S", "2i", 0.372, 0.8482, 0.3798]], "relaxed_in": "r²SCAN+rVV10", "starting_structure": "a measured one from the Crystallography Open Database"}, "values": {"has_imaginary_modes": null, "highest_frequency_cm-1": 3146, "optical_frequencies_at_gamma_cm-1": [51, 58, 78, 105, 109, 125, 146, 152, 158, 209, 225, 236, 245, 258, 259, 271, 287, 313, 340, 357, 431, 460, 465, 489, 509, 561, 567, 570, 574, 662, 740, 752, 778, 860, 951, 973, 997, 1032, 1126, 1129, 1144, 1149, 1160, 1177, 1294, 1312, 1361, 1361, 1443, 1446, 1459, 1472, 1474, 1494, 1587, 1695, 1716, 3034, 3038, 3118, 3121, 3144, 3146], "frequencies_at_zone_boundary_cm-1": {"q = (0, 0, 1/2)": [26, 27, 28, 39, 53, 92, 106, 111, 125, 146, 152, 157, 204, 226, 238, 249, 250, 260, 270, 287, 311, 350, 351, 433, 459, 465, 497, 505, 562, 567, 572, 572, 663, 740, 752, 778, 863, 952, 973, 998, 1032, 1129, 1139, 1143, 1150, 1165, 1177, 1310, 1316, 1362, 1364, 1443, 1447, 1460, 1474, 1474, 1494, 1588, 1695, 1716, 3035, 3038, 3118, 3121, 3144, 3146], "q = (1/2, 0, 1/2)": [28, 71, 76, 79, 85, 93, 96, 103, 131, 139, 155, 158, 212, 219, 237, 248, 256, 258, 274, 286, 308, 339, 356, 432, 460, 465, 489, 507, 560, 564, 568, 569, 663, 742, 754, 777, 852, 955, 968, 1001, 1034, 1128, 1131, 1139, 1147, 1158, 1178, 1306, 1315, 1360, 1363, 1442, 1444, 1462, 1466, 1474, 1496, 1594, 1702, 1718, 3035, 3039, 3117, 3122, 3145, 3146], "q = (1/2, 1/2, 0)": [29, 29, 45, 53, 80, 97, 108, 112, 126, 128, 145, 169, 210, 219, 236, 254, 259, 262, 276, 284, 305, 339, 356, 431, 460, 462, 489, 507, 561, 567, 568, 570, 663, 742, 753, 777, 856, 955, 969, 999, 1033, 1132, 1142, 1146, 1147, 1158, 1179, 1298, 1301, 1360, 1364, 1442, 1445, 1461, 1466, 1475, 1498, 1591, 1710, 1713, 3034, 3039, 3117, 3122, 3145, 3146], "q = (1/2, 1/2, 1/2)": [33, 34, 51, 65, 72, 100, 112, 117, 120, 130, 148, 168, 209, 219, 237, 255, 256, 258, 276, 283, 304, 346, 350, 432, 460, 463, 490, 506, 561, 567, 569, 569, 664, 742, 753, 779, 854, 954, 969, 998, 1033, 1132, 1140, 1146, 1147, 1156, 1180, 1294, 1303, 1360, 1364, 1442, 1446, 1461, 1466, 1475, 1498, 1591, 1710, 1713, 3035, 3038, 3117, 3122, 3145, 3146], "q = (0, 1/2, 1/2)": [45, 54, 58, 71, 82, 89, 91, 99, 111, 143, 152, 161, 212, 228, 236, 250, 252, 262, 271, 285, 312, 338, 357, 433, 460, 464, 488, 511, 561, 565, 572, 573, 662, 741, 752, 776, 859, 952, 979, 1006, 1032, 1129, 1132, 1135, 1147, 1159, 1177, 1302, 1308, 1363, 1364, 1442, 1448, 1460, 1474, 1475, 1496, 1591, 1709, 1711, 3035, 3039, 3118, 3121, 3144, 3146], "q = (0, 1/2, 0)": [50, 57, 61, 73, 75, 85, 96, 107, 109, 142, 154, 162, 210, 226, 233, 253, 254, 261, 272, 281, 311, 347, 350, 432, 460, 465, 490, 510, 561, 565, 570, 575, 663, 740, 752, 776, 856, 952, 978, 1006, 1032, 1123, 1131, 1136, 1147, 1156, 1177, 1297, 1306, 1363, 1365, 1442, 1450, 1460, 1474, 1475, 1496, 1591, 1711, 1711, 3035, 3039, 3118, 3121, 3144, 3146], "q = (1/2, 0, 0)": [53, 69, 72, 75, 79, 95, 105, 112, 127, 135, 158, 158, 207, 218, 235, 251, 254, 257, 277, 285, 307, 347, 350, 432, 460, 465, 491, 507, 561, 564, 568, 569, 664, 742, 754, 777, 853, 955, 967, 1001, 1035, 1130, 1135, 1136, 1148, 1158, 1178, 1312, 1312, 1360, 1363, 1441, 1445, 1462, 1466, 1474, 1496, 1594, 1703, 1716, 3034, 3039, 3117, 3122, 3145, 3146]}, "dispersion_cm-1": {"(ζ, 0, 0)": {"ζ = 0": [0, 0, 0, 51, 58, 78, 105, 109, 125, 146, 153, 158, 209, 225, 236, 245, 258, 259, 271, 287, 313, 341, 357, 432, 460, 465, 491, 509, 561, 567, 570, 574, 663, 742, 752, 778, 863, 953, 973, 997, 1032, 1129, 1137, 1144, 1149, 1164, 1177, 1312, 1321, 1361, 1361, 1443, 1447, 1464, 1473, 1474, 1494, 1587, 1701, 1716, 3035, 3038, 3118, 3121, 3145, 3146], "ζ = 1/4*": [34, 39, 47, 65, 71, 90, 105, 110, 121, 145, 153, 159, 208, 221, 238, 248, 256, 257, 273, 286, 310, 343, 355, 434, 459, 464, 491, 508, 562, 566, 569, 571, 663, 742, 753, 777, 858, 953, 970, 999, 1034, 1129, 1136, 1140, 1149, 1161, 1178, 1309, 1318, 1360, 1363, 1442, 1446, 1464, 1470, 1473, 1495, 1590, 1702, 1716, 3034, 3038, 3117, 3121, 3145, 3146], "ζ = 1/2": [53, 69, 72, 75, 79, 95, 105, 112, 127, 135, 158, 158, 207, 218, 235, 251, 254, 257, 277, 285, 307, 347, 350, 432, 460, 465, 491, 507, 561, 564, 568, 569, 664, 742, 754, 777, 853, 955, 967, 1001, 1035, 1130, 1135, 1136, 1148, 1158, 1178, 1312, 1312, 1360, 1363, 1441, 1445, 1462, 1466, 1474, 1496, 1594, 1703, 1716, 3034, 3039, 3117, 3122, 3145, 3146]}, "(0, ζ, 0)": {"ζ = 0": [0, 0, 0, 51, 58, 78, 105, 109, 125, 146, 154, 158, 209, 225, 236, 245, 258, 260, 272, 287, 313, 341, 357, 432, 460, 465, 491, 509, 563, 567, 570, 575, 664, 741, 752, 778, 860, 951, 973, 998, 1032, 1126, 1129, 1144, 1149, 1160, 1177, 1295, 1312, 1361, 1366, 1443, 1451, 1459, 1474, 1475, 1494, 1587, 1706, 1716, 3034, 3038, 3118, 3121, 3144, 3146], "ζ = 1/4*": [27, 36, 54, 63, 70, 82, 96, 106, 117, 147, 152, 160, 210, 225, 234, 249, 257, 261, 272, 284, 312, 343, 354, 432, 460, 465, 491, 509, 562, 566, 570, 575, 664, 741, 752, 777, 858, 952, 976, 1002, 1032, 1125, 1130, 1141, 1148, 1158, 1177, 1296, 1309, 1362, 1365, 1443, 1451, 1460, 1474, 1475, 1495, 1589, 1707, 1714, 3035, 3038, 3118, 3121, 3144, 3146], "ζ = 1/2": [50, 57, 61, 73, 75, 85, 96, 107, 109, 142, 154, 162, 210, 226, 233, 253, 254, 261, 272, 281, 311, 347, 350, 432, 460, 465, 490, 510, 561, 565, 570, 575, 663, 740, 752, 776, 856, 952, 978, 1006, 1032, 1123, 1131, 1136, 1147, 1156, 1177, 1297, 1306, 1363, 1365, 1442, 1450, 1460, 1474, 1475, 1496, 1591, 1711, 1711, 3035, 3039, 3118, 3121, 3144, 3146]}, "(0, 0, ζ)": {"ζ = 0": [0, 0, 0, 51, 58, 78, 105, 109, 125, 146, 152, 158, 209, 225, 236, 245, 258, 259, 271, 287, 313, 342, 357, 431, 460, 465, 494, 509, 562, 567, 570, 575, 662, 740, 752, 778, 863, 952, 973, 998, 1032, 1129, 1138, 1144, 1149, 1165, 1177, 1312, 1314, 1361, 1364, 1443, 1447, 1461, 1474, 1474, 1494, 1587, 1695, 1716, 3035, 3038, 3118, 3121, 3144, 3146], "ζ = 1/4*": [13, 16, 36, 44, 49, 86, 107, 109, 125, 146, 152, 157, 207, 225, 236, 246, 254, 260, 270, 287, 312, 345, 355, 432, 459, 465, 495, 507, 562, 567, 570, 574, 663, 740, 752, 778, 863, 952, 973, 998, 1032, 1129, 1138, 1144, 1150, 1165, 1177, 1311, 1315, 1361, 1364, 1443, 1447, 1460, 1474, 1474, 1494, 1587, 1695, 1716, 3035, 3038, 3118, 3121, 3144, 3146], "ζ = 1/2": [26, 27, 28, 39, 53, 92, 106, 111, 125, 146, 152, 157, 204, 226, 238, 249, 250, 260, 270, 287, 311, 350, 351, 433, 459, 465, 497, 505, 562, 567, 572, 572, 663, 740, 752, 778, 863, 952, 973, 998, 1032, 1129, 1139, 1143, 1150, 1165, 1177, 1310, 1316, 1362, 1364, 1443, 1447, 1460, 1474, 1474, 1494, 1588, 1695, 1716, 3035, 3038, 3118, 3121, 3144, 3146]}}, "density_of_states": {"bin_width_cm-1": 200, "percent_of_modes": [18, 17, 14, 6, 5, 11, 6, 11, 3, 0, 0, 0, 0, 0, 0, 9]}, "mean_frequency_cm-1": 926, "mean_frequency_by_element_cm-1": {"C": 838, "H": 1660, "O": 488, "N": 800, "S": 287}, "debye_temperature_of_the_mean_frequency_K": 1777, "widest_gap_cm-1": 1316, "branch_groups": [{"branches": 12, "range_cm-1": [0, 169], "kinetic_energy_percent": {"S": 45, "C": 26, "O": 18}}, {"branches": 6, "range_cm-1": [203, 262], "kinetic_energy_percent": {"S": 31, "H": 28, "C": 17, "N": 15}}, {"branches": 2, "range_cm-1": [269, 287], "kinetic_energy_percent": {"H": 39, "S": 25, "C": 23}}, {"branches": 1, "range_cm-1": [304, 314], "kinetic_energy_percent": {"C": 70, "S": 12, "N": 10}}, {"branches": 2, "range_cm-1": [338, 357], "kinetic_energy_percent": {"O": 34, "C": 33, "H": 17, "S": 14}}, {"branches": 1, "range_cm-1": [431, 435], "kinetic_energy_percent": {"S": 71, "O": 19}}, {"branches": 2, "range_cm-1": [459, 465], "kinetic_energy_percent": {"C": 46, "S": 43}}, {"branches": 1, "range_cm-1": [488, 497], "kinetic_energy_percent": {"C": 36, "S": 32, "N": 14, "O": 11}}, {"branches": 1, "range_cm-1": [505, 511], "kinetic_energy_percent": {"C": 46, "S": 20, "N": 17}}, {"branches": 4, "range_cm-1": [560, 575], "kinetic_energy_percent": {"C": 48, "S": 26, "O": 15}}, {"branches": 1, "range_cm-1": [662, 665], "kinetic_energy_percent": {"C": 71}}, {"branches": 1, "range_cm-1": [740, 744], "kinetic_energy_percent": {"C": 86}}, {"branches": 1, "range_cm-1": [752, 754], "kinetic_energy_percent": {"C": 89}}, {"branches": 1, "range_cm-1": [776, 779], "kinetic_energy_percent": {"C": 50, "N": 19, "H": 12, "O": 11}}, {"branches": 1, "range_cm-1": [852, 864], "kinetic_energy_percent": {"C": 69, "N": 10}}, {"branches": 1, "range_cm-1": [951, 955], "kinetic_energy_percent": {"C": 75, "S": 11}}, {"branches": 1, "range_cm-1": [967, 979], "kinetic_energy_percent": {"C": 75, "N": 11}}, {"branches": 1, "range_cm-1": [997, 1006], "kinetic_energy_percent": {"C": 53, "H": 19, "N": 19}}, {"branches": 1, "range_cm-1": [1031, 1035], "kinetic_energy_percent": {"C": 56, "H": 23, "N": 13}}, {"branches": 5, "range_cm-1": [1123, 1167], "kinetic_energy_percent": {"C": 46, "H": 42}}, {"branches": 1, "range_cm-1": [1176, 1180], "kinetic_energy_percent": {"C": 85}}, {"branches": 2, "range_cm-1": [1293, 1327], "kinetic_energy_percent": {"N": 43, "C": 37, "H": 19}}, {"branches": 2, "range_cm-1": [1360, 1367], "kinetic_energy_percent": {"C": 44, "N": 34, "H": 21}}, {"branches": 2, "range_cm-1": [1441, 1452], "kinetic_energy_percent": {"H": 65, "C": 18, "N": 17}}, {"branches": 3, "range_cm-1": [1459, 1477], "kinetic_energy_percent": {"H": 95}}, {"branches": 1, "range_cm-1": [1494, 1498], "kinetic_energy_percent": {"H": 94}}, {"branches": 1, "range_cm-1": [1587, 1594], "kinetic_energy_percent": {"C": 98}}, {"branches": 2, "range_cm-1": [1695, 1718], "kinetic_energy_percent": {"C": 68, "O": 32}}, {"branches": 2, "range_cm-1": [3034, 3039], "kinetic_energy_percent": {"H": 98}}, {"branches": 2, "range_cm-1": [3117, 3122], "kinetic_energy_percent": {"H": 90}}, {"branches": 2, "range_cm-1": [3144, 3146], "kinetic_energy_percent": {"H": 90}}], "zero_point_energy_meV_per_atom": 172.3, "vibrational_free_energy_meV_per_atom": {"50 K": 172, "100 K": 170, "200 K": 163, "298 K": 151, "600 K": 93, "1000 K": -26}, "vibrational_entropy_J_per_K_mol_atoms": {"50 K": 1.8, "100 K": 4.5, "200 K": 9.4, "298 K": 13.5, "600 K": 23.5, "1000 K": 33.2}, "isochoric_heat_capacity_J_per_K_mol_atoms": {"50 K": 2.7, "100 K": 5.3, "200 K": 9.0, "298 K": 11.6, "600 K": 17.2, "1000 K": 20.6}, "isochoric_specific_heat_at_298_K_J_per_g_K": 0.88, "mean_on_site_force_constant_N_per_m": {"C": 727, "H": 230, "O": 457, "N": 730, "S": 266}, "rms_displacement_along_one_axis_at_298_K_Å": null, "rms_displacement_along_one_axis_at_0_K_Å": null, "rms_displacement_by_axis_at_298_K_Å": null}, "ground_state": {"method": "r²SCAN+rVV10", "program": "dft", "energy_above_hull_meV_per_atom": 214, "magnetic_order": "none"}, "notes_on_the_results": {"notes": ["No mode is imaginary at the wavevectors that were calculated. Between them the interpolation dips to 6i cm⁻¹ in a few modes, which is probably its own error.", "The optical frequencies at Γ are without the shift of the longitudinal modes, which takes none above the highest.", "The zone's boundary is listed only where a wave doubles the cell. The softest mode there has 41% of its kinetic energy on S, 34% on C and 13% on O, and moves the atoms mostly along b.", "The displacements are unsettled and may be far off, and the sums at 50 to 200 K are less sure than the rest, since they rest on the longest waves, which the interpolation makes too soft.", "A mode at Γ or on the zone's boundary is too soft, beside the calculation's noise, to be sure of its frequency or that it's real.", "The remaining notes are on the crystal's structure and ground state.", "Its volume ends 6% smaller than in the measured structure from which it began. The calculation leaves out thermal and zero-point expansion.", "In our tests on crystals of molecules, so narrow a gap in r²SCAN+rVV10 was typically 25 to 40% narrower than HSE06's, which may itself be too narrow."]}, "run_times": {"this_property": ["r²SCAN+rVV10 single point, 298 runs: from 8 s (22 atoms, 128 k-points) to 46 s (44 atoms, 64 k-points) on 16 vCPUs, summing to 92 min.", "r²SCAN DFPT permittivity and Born charges with their ground state (22 atoms, 96 k-points, further k-points of its own for the field's response): 58 s on 16 vCPUs (Intel Xeon).", "phonopy, phonon spectrum and thermal properties from given force constants (22 atoms): 40 s on 4 vCPUs (Intel Xeon).", "phonopy, phonon density of states from given force constants (22 atoms): 15 s on 4 vCPUs (Intel Xeon).", "phonopy, phonon dispersion from given force constants (22 atoms): 2 s on 4 vCPUs (Intel Xeon).", "Together these used 25 vCPU-hours."]}}